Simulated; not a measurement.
{"formula": "Sc4TiCo5", "space_group": "P4/mmm", "property": "optical response and colour of a metal", "method": {"name": "r²SCAN", "program": "dft", "known_error": "In our tests on 21 metals, its reflectance near 633 nm missed the measured one by 4 percentage points in the median, but by 19 to 28 in copper, TiN and AuAl₂, and in an earlier test by 38 in VN."}, "notes": ["The spectrum is that of independent particles, without local fields or spin–orbit coupling. The free electrons' damping isn't calculated, but taken as 0.1 eV. The transitions between bands are smeared by 0.1 eV, and their lifetimes, which would smooth peaks and dips, are left out.", "A reflectance is a flat surface's at normal incidence, and the colour is that of its mirror reflection in daylight. They and ε are means over polarisations. The film is free-standing and has that mean ε, and the sunlight is AM1.5G. The sphere is far smaller than the wavelength, and a value for a range is a mean over photon energy.", "These are the figures of the magnetic order that is given, and can change much with that order. The plasma energy and colour can be far off if the moments are false.", "The lowest plasmon is taken as the first energy at which ε₁ rises through zero with an ε₂ under 2, or under 5 if that zero is sharp. The strongest peak of energy loss can lie far higher. Over 8 eV ε₁ often grazes zero, so the plasmon can be many eV wide, and another zero could have counted. Its energy hasn't been tested against measurement.", "The remaining notes are on the crystal's structure and ground state.", "r²SCAN puts the magnetic metals Cr, Fe and Co too low in energy beside many of their compounds, so one that has been made can seem unstable, most of all where that element is among its competing phases.", "r²SCAN can give a metal moments that are too large, or that the real one lacks, and can choose the wrong order."], "values": {"unscreened_plasma_energy_of_free_electrons_eV": 4.12, "least_unscreened_plasma_energy_over_polarisations_eV": 3.72, "polarisation_of_plasmon_and_onset": "across c", "lowest_plasmon_eV": 14.05, "interband_onset_eV": null, "reflectance_percent": {"450 nm": 52, "550 nm": 49, "633 nm": 46, "650 nm": 45}, "permittivity_at_633_nm": {"ε1": 11, "ε2": 17}, "interband_ε2": {"0.5 eV": 31, "0.75 eV": 22, "1 eV": 16, "1.25 eV": 14, "1.5 eV": 13, "2 eV": 17, "3 eV": 19, "5 eV": 9.8}, "colour_CIELAB": {"L*": 75, "a*": -2, "b*": -3, "C*": 4}, "sunlight_absorbed_by_an_opaque_piece_percent": 49, "daylight_through_a_10_nm_film_percent": 22, "width_of_hyperbolic_range_eV": 0.0, "absorption_of_a_small_sphere_in_water_um2_per_um3": {"400 to 700 nm": 10, "700 to 1350 nm": 7.0}, "mean_interband_ε2_from_800_to_2500_nm": 18}, "structure": {"cell": {"a": 3.098, "c": 15.629}, "sites": [["Sc", "2g", 0, 0, 0.1973], ["Sc", "2g", 0, 0, 0.3989], ["Ti", "1a", 0, 0, 0], ["Co", "1d", 0.5, 0.5, 0.5], ["Co", "2h", 0.5, 0.5, 0.0885], ["Co", "2h", 0.5, 0.5, 0.2961]], "relaxed_in": "r²SCAN", "starting_structure": "a calculated one from the Open Quantum Materials Database"}, "ground_state": {"method": "r²SCAN", "program": "dft", "energy_above_hull_meV_per_atom": 6, "magnetic_order": "ferrimagnetic"}, "notes_on_the_results": {"notes": ["The free electrons' plasma energy is 4.12 eV (4.3 across c and 3.7 along c). The plasmon is given for light polarised across c, where the crystal conducts best. That polarisation's ε₁ first rises through zero at 1.17 eV, but with an ε₂ of 16 that is too damped to count as a plasmon. The lowest zero that is sharp, or has little loss, is the plasmon at 14.05 eV.", "Up to 8 eV, the mean ε₂ of the transitions between bands has a local peak of 22 at 2.5 eV. For light polarised across c, the ε₂ of the transitions between bands is already over 1 at 0.3 eV, the lowest energy that is looked at, so no onset is given. A clear window, in which it stays under 1 just above the plasmon, is looked for only where the plasmon lies under 5 eV.", "The absorption of a small sphere of it in water has no strong, clear peak between 0.5 and 5 eV, but rises to 51 μm² per μm³ by 5 eV. The sphere's plasmon needs ε₁ near −3.5 and a small ε₂.", "From 3.24 eV to 3.54 eV, ε₁ is negative for one polarisation and positive for another, and that is the widest of several such stretches. But to count as hyperbolic it has to be larger in size than ε₂ in both, and no such range is 0.05 eV wide. Within that stretch it comes nearest at 3.41 eV, where ε is −1.6 + 17i across c and 1.6 + 18i along c."]}, "run_times": {"this_property": ["r²SCAN single point with independent-particle optics (10 atoms, 576 k-points, 288-point k-mesh for the optics, 172 bands, k·p interpolation between the k-points, spin-polarised): 5.0 min on 4 vCPUs (AMD EPYC)."]}}